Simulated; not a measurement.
{"formula": "W3Se4S2", "space_group": "P-6m2", "property": "refractive index and optical absorption", "method": {"name": "r²SCAN+rVV10 by independent particles, moved to HSE06's gap, without excitons, local fields, phonons or spin–orbit coupling", "program": "dft", "known_error": "In our tests on 54 crystals with direct gaps over 1.2 eV, it missed the refractive index measured below the gap by 3% on average, while Abbe numbers were about a quarter too high, and absorption near the edge was often only half the measured."}, "notes": ["Local fields would lower the index and the absorption most for light polarised perpendicular to its layers. In our tests on four layered semiconductors, that index less the one within the layers was 0.2 to 0.6 too high, so a large birefringence may be half the real one, and a small one many times too small or of the wrong sign. If p, d or f levels of W form a band edge, spin–orbit coupling mixes them, which can brighten a weak or forbidden transition, though not one that parity forbids, and can shrink the spread between polarisations.", "The onsets share the error of HSE06's gap. In our tests on 150 semiconductors to which it gave 1 to 4 eV, HSE06 missed the measured gap by 0.3 eV on average, and was up to about 1 eV too narrow in ionic ones.", "The remaining notes are on the crystal's structure and ground state.", "With spin–orbit coupling a gap in r²SCAN+rVV10 is usually too narrow, so it needn't be nearer the real one than the gap without."], "caution": "Some of these results are doubtful; see the notes after them.", "structure": {"cell": {"a": 3.253, "c": 20.001}, "sites": [["W", "1a", 0, 0, 0], ["W", "2h", "1/3", "2/3", 0.3197], ["Se", "2g", 0, 0, 0.2356], ["Se", "2g", 0, 0, 0.4038], ["S", "2h", "1/3", "2/3", 0.0768]], "relaxed_in": "r²SCAN+rVV10", "starting_structure": "a calculated one from the Alexandria database"}, "values": {"refractive_index_at_long_wavelengths": 3.37, "electronic_permittivity": 11.4, "refractive_index_at_589_nm": 4.11, "refractive_index_at_589_nm_by_polarisation": {"across c": 4.53, "along c": 3.1}, "birefringence_at_long_wavelengths": 0.715, "birefringence_at_589_nm": 1.431, "abbe_number": null, "onset_of_direct_absorption_at_1_per_μm_eV": 1.91, "onset_above_band_gap_eV": 0.83, "onset_of_direct_absorption_at_10_per_μm_eV": 2.21, "direct_absorption_at_589_nm_per_μm": 4.1, "efficiency_of_an_ideal_solar_cell_0.5_μm_thick_by_direct_absorption_percent": 12.7}, "ground_state": {"method": "r²SCAN+rVV10", "program": "dft", "energy_above_hull_meV_per_atom": 21, "magnetic_order": "none"}, "notes_on_the_results": {"notes": ["Every transition is moved up by 0.27 eV, which makes the least direct gap 1.14 eV, as in HSE06. The band gap in HSE06 is 1.08 eV, and without phonons nothing is absorbed between the two.", "The transition across r²SCAN+rVV10's least direct gap, at H, is weak: its Kane energy 2|p|²/m is 0.02 eV, as a mean over polarisations (0.03 across c and 0.00 along c). The first transition at that point whose mean Kane energy is 1 eV or more lies 0.79 eV higher.", "Direct absorption that is under 1 per μm, but can still matter in a thick piece, begins at the least direct gap of 1.14 eV.", "Some polarisation reaches 1 per μm at 1.90 eV, and at 2.59 eV all of them do, a spread of 0.68 eV. By axis, it is first reached at 1.90 eV across c and 2.59 eV along c.", "Up to 8 eV, the mean ε₂, smoothed, has peaks of 14 at 3.4 eV and 13 at 6.1 eV.", "Light of 589 nm lies above the direct gap, so the index there is the real part of a complex one, which we haven't tested and which can change fast with the wavelength. The mean index rises by 0.3676 from 656 to 486 nm, for an Abbe number of 8.5, which doesn't count, since the crystal absorbs at or near those wavelengths.", "Sunlight (AM1.5G) offers 44.6 mA/cm² above the band gap of 1.08 eV, of which a film 500 nm thick on a mirror, with no reflection at its front, absorbs 18.1 by direct transitions. With only the radiative loss of a perfect absorber with that gap, a film's efficiency would be 12.7%.", "Spin–orbit coupling, which is left out, narrows the least direct gap by 0.32 eV, and may move the onsets by as much. The absorption at 589 nm could then be much stronger. A solar cell's efficiency could be far from this one.", "The remaining notes are on the crystal's structure and ground state.", "At its size, the gap in r²SCAN+rVV10 is typically 20 to 40% too narrow, by our tests, and can be under half the real one."]}, "run_times": {"this_property": ["HSE06 single point with band energies (9 atoms, 128 k-points, bands at 3 k-points): 37 s on 16 vCPUs (AMD EPYC).", "HSE06 single point (9 atoms, 128 k-points): 33 s on 16 vCPUs (AMD EPYC).", "r²SCAN+rVV10 single point with independent-particle optics, 2 runs (9 atoms, 242 k-points): 38 s (1 k-point for the optics, 29 empty bands) and 7.4 min (51 empty bands) on 4 vCPUs (AMD EPYC).", "Together these used 51 vCPU-minutes."]}}